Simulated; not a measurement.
{"formula": "Rb3SnS3", "space_group": "C2/m", "property": "Bader charges", "method": {"name": "r²SCAN+rVV10, with Bader's analysis of the density", "program": "our DFT code", "known_error": "In our tests on over 100 crystals, our DFT code's and VASP's mean charges of an element differed by 0.01 e in the median, and by about 0.3 e at most, in perchlorates, where our DFT code's match a calculation with all the electrons."}, "notes": ["A Bader charge is not an oxidation state: in a salt it's usually smaller, and in an alloy it also counts how the atoms share the space.", "Our own script averages the atoms' charges, and gives any maximum of the density on a bond between two like atoms of a non-metal or metalloid to those atoms.", "The values leave out spin–orbit coupling.", "The remaining notes are on the crystal's structure and ground state.", "The gap in r²SCAN+rVV10 is typically 20 to 30% too narrow, by our tests."], "values": {"mean_charges_e": {"Rb": 0.81, "Sn": 1.13, "S": -1.19}, "mean_basin_volumes_Å3": {"Rb": 29.6, "Sn": 21.2, "S": 39.6}}, "structure": {"cell": {"a": 9.146, "b": 12.93, "c": 8.651, "beta": 115.56}, "sites": [["Rb", "4e", 0.25, 0.25, 0], ["Rb", "4h", 0, 0.1658, 0.5], ["Rb", "4i", 0.2847, 0, 0.3159], ["Sn", "4i", 0.374, 0, 0.8347], ["S", "4i", 0.1184, 0, 0.8523], ["S", "8j", 0.099, 0.3477, 0.3093]], "relaxed_in": "r²SCAN+rVV10", "starting_structure": "a calculated one, made by putting other elements into a structure from the Materials Project or the Crystallography Open Database and relaxing it with the learned potential PET-OMat"}, "ground_state": {"method": "r²SCAN+rVV10", "program": "our DFT code", "energy_above_hull_meV_per_atom": 8, "magnetic_order": "none"}, "notes_on_the_results": {"notes": ["The remaining notes are on the crystal's structure and ground state.", "The crystal lies 8 meV per atom above another structure of this formula, one built by analogy with a form of K₃SnTe₃, in space group P2_1/c."]}, "run_times": {"this_property": ["Our DFT code, r²SCAN+rVV10 single point with Bader charges (14 atoms, 84 k-points): 19 s on 16 vCPUs (Intel Xeon)."]}}